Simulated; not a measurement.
{"formula": "RbNaPb2I6", "space_group": "R3", "property": "Bader charges", "method": {"name": "r²SCAN+rVV10, with Bader's analysis of the density", "program": "our DFT code", "known_error": "In our tests on over 100 crystals, our DFT code's and VASP's mean charges of an element differed by 0.01 e in the median, and by about 0.3 e at most, in perchlorates, where our DFT code's match a calculation with all the electrons."}, "notes": ["A Bader charge is not an oxidation state: in a salt it's usually smaller, and in an alloy it also counts how the atoms share the space.", "Our own script averages the atoms' charges, and gives any maximum of the density on a bond between two like atoms of a non-metal or metalloid to those atoms.", "The values leave out spin–orbit coupling.", "The remaining notes are on the crystal's structure and ground state.", "Without spin–orbit coupling, the gap in r²SCAN+rVV10 of a halide of Tl or Pb is typically about 10% too narrow.", "With spin–orbit coupling a gap in r²SCAN+rVV10 is usually too narrow, so it needn't be nearer the real one than the gap without."], "structure": {"cell": {"a": 8.331, "c": 21.99}, "sites": [["Rb", "3a", 0, 0, 0], ["Na", "3a", 0, 0, 0.483], ["Pb", "3a", 0, 0, 0.2882], ["Pb", "3a", 0, 0, 0.7979], ["I", "9b", 0.0078, 0.3493, 0.5494], ["I", "9b", 0.0144, 0.6081, 0.052]], "relaxed_in": "r²SCAN+rVV10", "starting_structure": "a calculated one from the Alexandria database"}, "values": {"mean_charges_e": {"Rb": 0.83, "Na": 0.87, "Pb": 1.03, "I": -0.63}, "mean_basin_volumes_Å3": {"Rb": 29.8, "Na": 10.7, "Pb": 27.1, "I": 55.4}}, "ground_state": {"method": "r²SCAN+rVV10", "program": "our DFT code", "energy_above_hull_meV_per_atom": 53, "magnetic_order": "none"}, "notes_on_the_results": {"notes": ["The basins leave out 3% of the cell, where the density is under 0.001 electrons per bohr³."]}, "run_times": {"this_property": ["Our DFT code, r²SCAN+rVV10 single point with Bader charges (10 atoms, 98 k-points): 65 s on 4 vCPUs (Intel Xeon)."]}}